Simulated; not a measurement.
{"formula": "La2Si2O7", "space_group": "P2_1/c", "property": "barrier to an ion's migration", "of": {"ion": "La", "charge": 3, "mechanism": "interstitial", "path": "the easiest that leads in all three directions"}, "method": {"name": "r²SCAN in a supercell, on paths from nudged elastic bands in the learned potential PET-MAD", "program": "The DFT code, with UPET 0.3.1 and ASE 3.30 for the paths", "known_error": "For insulators' own interstitials we have compared only four barriers with measurements, and plain r²SCAN was 0.2 to 0.4 eV too low for F in three fluorites, and 0.06 for Ag in AgBr; the highest of those barriers is about 1.0 eV."}, "notes": ["The barrier is the least energy, above the lowest form of one isolated interstitial, at which the hops that were found join into one network in three directions. The energy to make the interstitial, its binding to other defects, and zero-point motion are left out.", "The potential's own figures and the hops' lengths come from structures that the learned potential PET-MAD relaxed and DFT didn't. The potential was trained on r²SCAN, and has no notion of charge.", "The limiting hop is that of DFT's path, and needn't be the one that sets the potential's own barrier.", "The search follows a limited number of forms and hops, and can miss a lower path.", "Fixed settings of the search for hops, unless a run says otherwise: BFGS relaxes the defect's forms to 0.015 eV/Å or for 150 steps, whichever comes first. Each hop is first relaxed halfway along, in up to 5 of the roomiest ways past the atoms in between. Only hops that may bear on a barrier, and a few more, get a band, by one of those ways. Another way gets one only if its middle lies below that band's top, so a lower way can be missed. A band starts with 5 to 9 images between its ends, and has springs of 1 eV/Å² and the improved tangent. FIRE moves it to 0.3 eV/Å or for 25 steps, and then, with its top image climbing and looser limits for the others, to 0.04 eV/Å or for 80 steps. A band that passes a resting place is split there. A top image that hasn't settled is then moved on its own, by BFGS. A hop is given up if its ends relax to other places, if over 0.12 eV/Å is left on its top image, or if an atom jumps over 2.2 Å between images. In a larger cell BFGS relaxes each form and saddle to 0.01 eV/Å or for 110 steps, with a saddle kept from moving along its band. Any band still running 120 minutes into the search is stopped, and so is any relaxation at 180 minutes.", "Fixed settings of DFT's correction of a hop: it takes up to 10 quasi-Newton steps, which start from the potential's force constants and move no atom over 0.2 Å. They end once the next is predicted to change the energy by under 0.02 eV, or 0.06 after the last that is allowed, and that change is added. A saddle whose first forces reach 0.15 eV/Å (rms) is also tested by a step off it, if any step is left.", "The remaining notes are on the crystal's structure and ground state.", "The gap in r²SCAN is typically 20 to 30% too narrow, by our tests."], "caution": "Some of these results are doubtful; see the notes after them.", "values": {"barrier_in_all_three_directions_eV": 2.24, "hops_calculated_in_DFT": [{"between": "two like interstitial sites", "length_Å": 3.4, "saddle_above_the_lowest_form_eV": 2.08}, {"between": "two like interstitial sites", "length_Å": 3.43, "saddle_above_the_lowest_form_eV": 2.17}, {"between": "two like interstitial sites", "atoms_move_by_Å": [3.51, 3.09], "saddle_above_the_lowest_form_eV": 2.24}], "neighbours_of_the_ion_that_moves_farthest": {"at_the_limiting_saddle": "6 O at 2.32 to 2.64 Å, 1 more O at 2.84 Å and 3 Si at 2.87 to 3.04 Å", "nearest_other_atom_there": "O at 3.05 Å", "nearest_O_there_had_they_not_moved": "2.05 to 3.41 Å", "nearest_O_when_it_is_on_its_lattice_site": "8 at 2.43 to 2.83 Å"}, "by_the_learned_potential_alone": {"barrier_in_all_three_directions_without_size_correction_eV": 1.85, "energies_along_the_limiting_hop_without_size_correction_eV": [0.0, 0.37, 1.45, 1.71, 1.48, 0.7, 0.0], "limiting_hop_bows_by_Å": 0.3}}, "structure": {"cell": {"a": 5.444, "b": 8.794, "c": 14.23, "beta": 112.09}, "sites": [["La", "4e", 0.0201, 0.189, 0.2673], ["La", "4e", 0.346, 0.1097, 0.5891], ["Si", "4e", 0.2945, 0.7431, 0.028], ["Si", "4e", 0.4113, 0.5094, 0.6795], ["O", "4e", 0.0754, 0.6529, 0.0598], ["O", "4e", 0.2277, 0.7339, 0.9077], ["O", "4e", 0.2462, 0.5856, 0.7417], ["O", "4e", 0.2738, 0.035, 0.7538], ["O", "4e", 0.3345, 0.1683, 0.1734], ["O", "4e", 0.3315, 0.5821, 0.5668], ["O", "4e", 0.4294, 0.1445, 0.4208]], "relaxed_in": "r²SCAN", "starting_structure": "a calculated one from the Materials Project"}, "ground_state": {"method": "r²SCAN", "program": "dft", "energy_above_hull_meV_per_atom": 5, "magnetic_order": "none"}, "notes_on_the_results": {"notes": ["The supercell has 88 atoms and repeats every 10.3 Å, with the crystal's lattice held. The interstitial is made by adding La³⁺, against a uniform background charge, so no polaron goes with it. A real interstitial may take a lower charge than that.", "As the potential relaxes it in this supercell, without DFT, the interstitial is at (0.19, 0.43, 0.44), with 9 O at 2.50 to 2.72 Å and 6 Si at 3.15 to 3.30 Å.", "The path passes a resting place that DFT didn't calculate, and that the potential, on a structure that it alone relaxed, puts within 0.11 eV of the lowest form. If DFT had it lower than that form, the barrier would be higher by the difference.", "The barrier isn't corrected for the strain between the defect and its periodic copies, which is often worth 0.1 eV. The potential's correction, from a cell of 264 atoms (16.8 Å), wasn't applied, since not every form and saddle could be followed into that cell. By a sum over point charges, the charge's interaction with its copies makes the barrier too high by about 1.0 eV divided by the static permittivity, which wasn't calculated.", "On the potential's interstitial and saddle, r²SCAN found forces of 0.48 eV/Å (rms). Relaxing them in r²SCAN moved atoms by up to 0.29 Å. That took 2 steps for the interstitial and 4 steps for the saddle.", "Of 4 candidate hops, the potential has a finished band for 3. Those with no finished band include one of 5.44 Å along a, whose roughly relaxed middle lies at 4.92 eV.", "The easiest path, which crosses the crystal along b, takes 2.00 eV with a size correction, by a calculation that rests partly on structures which only the potential relaxed.", "The saddle that limits the potential's easiest path in the larger cell lies there at 1.47 eV, against 1.71 eV in the supercell, so the cell's size may matter more than usual.", "In the supercell the potential has 1.71 eV for the saddle that limits its own easiest path, and on the same structures, with no atom moved, a second potential, PET-OMat, has 1.59 eV.", "The remaining notes are on the crystal's structure and ground state.", "The crystal lies 5 meV per atom above another structure of this formula, in space group P4_1."]}, "run_times": {"this_property": ["The learned potential PET-MAD, relaxations and nudged elastic bands for an interstitial's hops, then single points of the smaller cell in PET-OMat (89 atoms, at least 3 paths, minima and saddles relaxed again with 265 atoms): 11 min on 16 vCPUs (AMD EPYC).", "The learned potential PET-MAD, finite-difference Hessian to precondition DFT's steps, 4 runs (89 atoms): 92 s to 2.3 min each on 4 vCPUs (AMD EPYC), summing to 7.7 min.", "r²SCAN single point, 19 runs (89 atoms, 1 k-point, charged cell): 22 to 32 s each on 4 vCPUs (AMD EPYC), summing to 8.7 min.", "Together these used 4.1 vCPU-hours."]}}